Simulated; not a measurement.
{"formula": "BaHf(PO4)2", "space_group": "C2/m", "property": "pair of antisites", "of": {"defect": "Ba and Hf on each other's sites", "charge": 0}, "method": {"name": "r²SCAN supercell, relaxed in a fixed cell", "program": "dft", "known_error": "It wasn't checked against measurement; in our tests larger cells changed it by up to 0.52 eV, and may change it by more where the two atoms aren't neighbours or leave their sites."}, "notes": ["Two nearby atoms of unlike elements, from among Ba and Hf, were exchanged in a supercell of 96 atoms that repeats every 11.3 Å, and all atoms were relaxed in the fixed cell.", "Only the neutral defect was calculated, though in a crystal with a gap a charged one may cost less.", "The values leave out spin–orbit coupling.", "The remaining notes are on the crystal's structure and ground state.", "The gap in r²SCAN is typically 20 to 30% too narrow, by our tests."], "structure": {"cell": {"a": 8.546, "b": 5.313, "c": 7.892, "beta": 93.46}, "sites": [["Ba", "2a", 0, 0, 0], ["Hf", "2c", 0, 0, 0.5], ["P", "4i", 0.3636, 0, 0.719], ["O", "4i", 0.2282, 0, 0.5828], ["O", "4i", 0.313, 0, 0.8991], ["O", "8j", 0.0349, 0.2637, 0.3111]], "relaxed_in": "r²SCAN", "starting_structure": "a calculated one from the Materials Project"}, "values": {"energy_to_exchange_two_nearby_atoms_eV": 4.59}, "ground_state": {"method": "r²SCAN", "program": "dft", "energy_above_hull_meV_per_atom": 0, "magnetic_order": "none"}, "notes_on_the_results": {"notes": ["The pair is Ba–Hf (3.95 Å), whose exchange takes 4.59 eV.", "The mean distance to the atoms that were nearest to each site goes from 2.83 to 2.20 Å with Hf on Ba's site (6 O, which end at 2.01 to 2.41 Å) and from 2.06 to 2.76 Å with Ba on Hf's site (6 O, which end at 2.49 to 3.07 Å). Those atoms are each site's nearest before the swap, and needn't be so afterwards. The distances that shorten by 0.4 Å or more, to under 3.6 Å, are 3 Hf–O from 2.83 to 2.03 Å, 1 Ba–O from 3.93 to 2.59 Å, 1 Hf–O from 2.84 to 2.29 Å, 2 Ba–O from 3.18 to 2.77 Å, 2 Hf–O from 2.83 to 2.41 Å, 2 Ba–O from 3.61 to 2.92 Å and 30 more, which may include new bonds. In all, 1 Ba, 1 P and 8 O move by 0.6 to 2.0 Å.", "The crystal's gap in r²SCAN is 5.62 eV, and the swap leaves 12.0 electrons in it, about 0.5 eV above the valence band, and 4.0 empty states in it, about 5.2 eV above the valence band. Further empty levels lie down to about 0.3 eV under the conduction band, and further filled levels lie up to about 0.2 eV above the valence band.", "A learned potential (PET-OMat) gave DFT its first guess. It also pushed the atoms around this pair to look for other minima, and the lowest that it reached in that way led DFT to a higher form. Also relaxed: the same pair from a pushed guess, 0.12 eV higher."]}, "run_times": {"this_property": ["The learned potential PET-OMat, relaxations of a supercell with an antisite pair (96 atoms, 1 defect position): 3.8 min on 16 vCPUs (AMD EPYC).", "r²SCAN relaxation in a fixed cell, 3 runs (96 atoms, 6 k-points): from 43 s (6 steps) to 77 s (13 steps) on 16 vCPUs (AMD EPYC), summing to 3.0 min.", "r²SCAN single point, 7 runs (96 atoms): from 39 s (12 k-points) to 65 s (6 k-points, spin-polarised) on 16 vCPUs (AMD EPYC), summing to 5.8 min.", "r²SCAN single point, 2 runs (12 atoms): 10 s (48 k-points) and 14 s (96 k-points) on 4 vCPUs (AMD EPYC).", "Together these used 3.4 vCPU-hours.", "Its runs, timed or not, include those on the perfect crystal."]}}